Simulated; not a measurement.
{"formula": "K6Be4O(CO3)6", "space_group": "R-3", "property": "relaxed structure and formation energy", "method": {"name": "r²SCAN", "program": "dft", "known_error": "On oxides and halides in our tests, it missed measured formation enthalpies by 0.07 eV per atom and volumes by 1% on average. Its competing phases and elements may have used any of our builds. Put on one zero, their energies agreed within 0.13 meV per atom in nine of ten, but about one magnetic run in fifty ended in another state."}, "notes": ["A learned potential took the relaxation's first steps, and DFT finished it. No distortion of lower symmetry was looked for, except any that an order of spins or orbitals brings, so the crystal may be unstable against one.", "The hull is built from a list of measured and predicted phases of these elements, in the same method. Most of those were relaxed by a learned potential and then loosely by DFT, which in a few left the potential's cell as it was.", "A label such as K1 counts that element's sites, in the structure's order.", "The formation energy is relative to bcc K, hcp Be, graphite and O₂ molecules.", "Our list of phases has no other structure of this formula, so none was compared.", "The gap in r²SCAN is typically 20 to 30% too narrow, by our tests."], "values": {"formation_energy_eV_per_atom": -2.081, "energy_above_hull_meV_per_atom": 0, "cohesive_energy_eV_per_atom": 5.51, "band_gap_eV": 5.51, "gap_is_direct": true, "least_direct_gap_eV": 5.51, "density_g_per_cm3": 2.17, "volume_Å3_per_atom": 14.12, "magnetic_order": "none", "dimensions_of_bonding": 3, "is_polar": false, "nearest_neighbours_Å": {"C–O": 1.25, "Be–O": 1.62, "K–O": 2.62}, "neighbours": {"K1": "6 O at 2.62 to 2.91 Å", "K2": "7 O at 2.63 to 3.01 Å [1 more O at 3.43 Å]", "Be1 and Be2": "4 O at 1.62 to 1.67 Å [BeO₄ tetrahedron, angles 103 to 116°]", "C1 and C2": "3 O at 1.25 to 1.30 Å", "O1": "4 Be (3 at 1.63 and 1 at 1.67 Å)", "O2, O4 and O6": "1 C at 1.30 Å, 1 Be at 1.62 to 1.63 Å and 2 K at 2.69 to 2.94 Å", "O3": "1 C at 1.26 Å and 3 K (1 at 2.77, 1 at 2.78 and 1 at 2.83 Å)", "O5": "1 C at 1.30 Å, 1 Be at 1.63 Å and 1 K at 2.77 Å", "O7": "1 C at 1.25 Å and 3 K (1 at 2.62, 1 at 2.63 and 1 at 3.01 Å)"}, "shortest_distances_of_other_pairs_Å": {"Be–Be": 2.67, "K–C": 3.05, "K–Be": 3.39, "K–K": 3.68}, "lowest_mixture_of_other_formulas": [{"formula": "K2C2O5", "space_group": "P2_1", "share_of_atoms": 0.771, "formation_energy_eV_per_atom": -1.768, "structure_is_from": "our own calculations"}, {"formula": "BeO", "space_group": "P6_3mc", "share_of_atoms": 0.229, "formation_energy_eV_per_atom": -2.978, "structure_is_from": "the Materials Project"}], "energy_above_that_mixture_meV_per_atom": -37}, "measured": ["Measured at an unlisted temperature: a = 14.164 Å and c = 17.045 Å (Dahm and Adam, Zeitschrift für anorganische und allgemeine Chemie 628, 1861, 2002; COD 1536241). The relaxed volume is 0.1% larger. In the measured cell, the relaxed fractional coordinates put every atom within 0.09 Å of its measured place.", "Measured: volume 14.10 Å³/atom (diffraction)."], "structure": {"cell": {"a": 14.208, "c": 16.963}, "sites": [["K", "18f", 0.0302, 0.4563, 0.1074], ["K", "18f", 0.0468, 0.4483, 0.6286], ["Be", "6c", 0, 0, 0.1561], ["Be", "18f", 0.0316, 0.1209, 0.2859], ["C", "18f", 0.0191, 0.8289, 0.8509], ["C", "18f", 0.0512, 0.2018, 0.6368], ["O", "6c", 0, 0, 0.2547], ["O", "18f", 0.0281, 0.1994, 0.2177], ["O", "18f", 0.0372, 0.7643, 0.8901], ["O", "18f", 0.0395, 0.8477, 0.3241], ["O", "18f", 0.0482, 0.9253, 0.8778], ["O", "18f", 0.0471, 0.8804, 0.6435], ["O", "18f", 0.0509, 0.4579, 0.2609]], "relaxed_in": "r²SCAN", "before_relaxation": {"source": "a measured one from the Crystallography Open Database", "space_group": "R-3", "cell": {"a": 14.164, "c": 17.045}, "sites": [["K", "18f", 0.0362, 0.4608, 0.1074], ["K", "18f", 0.0498, 0.4463, 0.6252], ["Be", "6c", 0, 0, 0.1524], ["Be", "18f", 0.0326, 0.1206, 0.2821], ["C", "18f", 0.0163, 0.8268, 0.8535], ["C", "18f", 0.05, 0.1992, 0.6394], ["O", "6c", 0, 0, 0.2506], ["O", "18f", 0.0306, 0.2007, 0.2146], ["O", "18f", 0.0362, 0.7626, 0.8906], ["O", "18f", 0.0388, 0.8473, 0.3206], ["O", "18f", 0.0436, 0.9217, 0.8814], ["O", "18f", 0.0469, 0.8808, 0.6481], ["O", "18f", 0.0573, 0.4615, 0.2604]]}}, "notes_on_the_results": {"notes": ["Through its 4 O, each Be shares corners with 3 Be (Be–O–Be 109 to 110°) and 3 C. Through its 3 O, each C shares corners with 2 Be. That count leaves out K.", "The relaxed crystal is itself among the listed phases, one from the Materials Project, and the Materials Project or the COD lists a sample in its space group.", "No moments survive from a start with parallel spins.", "The band gap is direct, at Γ. The valence bands are as high at the zone-boundary point k = (0.5, 0, 0.5), to within 0.01 eV. Here k is in the reciprocal axes of the conventional cell."]}, "run_times": {"relaxation_and_ground_state": ["The learned potential PET-MAD, first guess at the structure, which DFT may not use (70 atoms): 25 s on 4 vCPUs (AMD EPYC).", "r²SCAN single point, 2 runs (70 atoms): 22 s (3×3×3 k-mesh, spin-polarised) and 23 s (54 k-points) on 16 vCPUs (AMD EPYC).", "r²SCAN relaxation (70 atoms, 3×3×3 k-mesh, 6 steps): 29 s on 16 vCPUs (Intel Xeon).", "r²SCAN single point with band energies, 2 runs (70 atoms, 3×3×3 k-mesh): 25 s (bands at 29 k-points) and 26 s (bands at 25 k-points) on 16 vCPUs (AMD EPYC).", "Together these used 35 vCPU-minutes."]}}